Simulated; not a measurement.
{"formula": "Cs2PaOCl5", "space_group": "I4mm", "property": "refractive index and optical absorption", "method": {"name": "r²SCAN with spin–orbit coupling, by independent particles, with the shift that would give HSE06's gap without the coupling, and without excitons, local fields or phonons", "program": "dft", "known_error": "In our tests it missed 15 measured gaps of compounds of Tl, Pb or Bi by 0.4 eV on average, mostly too low, and eight refractive indices were 4% too high."}, "notes": ["Each transition is smeared by 0.1 eV, which limits how well an onset is placed.", "r²SCAN misplaces the f levels of Pa, so the transitions from or to them are unreliable.", "The remaining notes are on the crystal's structure and ground state.", "Few compounds of Pa have been made, so a missing competing phase is likelier than usual.", "Where empty 5f levels set the gap, that in r²SCAN+rVV10 can be far narrower than a hybrid functional's, and we haven't tested it against measurement.", "With spin–orbit coupling a gap in r²SCAN+rVV10 is usually too narrow, so it needn't be nearer the real one than the gap without."], "structure": {"cell": {"a": 7.424, "c": 10.207}, "sites": [["Cs", "4b", 0, 0.5, 0], ["Pa", "2a", 0, 0, 0.237], ["O", "2a", 0, 0, 0.0567], ["Cl", "2a", 0, 0, 0.4943], ["Cl", "8c", 0.2528, 0.2528, 0.2513]], "relaxed_in": "r²SCAN+rVV10", "starting_structure": "a calculated one from the Alexandria database"}, "values": {"refractive_index_at_long_wavelengths": 1.69, "electronic_permittivity": 2.87, "refractive_index_at_589_nm": 1.72, "refractive_index_at_589_nm_by_polarisation": {"across c": 1.71, "along c": 1.72}, "birefringence_at_long_wavelengths": 0.012, "birefringence_at_589_nm": 0.01, "abbe_number": 43, "onset_of_direct_absorption_at_1_per_μm_eV": 5.23, "onset_above_band_gap_eV": 0.25, "onset_of_direct_absorption_at_10_per_μm_eV": 5.73, "direct_absorption_at_589_nm_per_μm": 0, "efficiency_of_an_ideal_solar_cell_0.5_μm_thick_by_direct_absorption_percent": 0.0}, "ground_state": {"method": "r²SCAN+rVV10", "program": "dft", "energy_above_hull_meV_per_atom": 11, "magnetic_order": "none"}, "notes_on_the_results": {"notes": ["Every transition is moved up by 1.61 eV, which without the coupling would make the least direct gap 5.27 eV, as in HSE06. The coupling narrows r²SCAN's least direct gap by 0.28 eV, to 3.38 eV, which the shift makes 4.99 eV. It narrows r²SCAN's band gap by 0.27 eV, and the same change turns the 5.26 eV in HSE06 into 4.98 eV.", "The polarisations' onsets lie close together: their spread, from where one reaches 1 per μm to where all do, is 0.05 eV.", "Up to 12 eV, the mean ε₂, smoothed by 0.1 eV, has peaks of 1.4 at 6.4 eV, 1.6 at 7.3 eV, 2.1 at 8.2 eV and 4.1 at 10.5 eV.", "Without the coupling, by the same functional and shift, absorption would reach 1 per μm at 5.46 eV, which is 0.20 eV above its band gap of 5.26 eV; the index at 589 nm would be 1.72; the Abbe number would be 43.0; a film's efficiency would be 0.0%."]}, "run_times": {"this_property": ["r²SCAN single point, 2 runs (9 atoms): 5 s (45 k-points) and 10 s (5×5×5 k-mesh) on 4 vCPUs.", "r²SCAN single point with band energies, 2 runs (9 atoms, 45 k-points): 18 s (bands at 17 k-points) and 20 s (bands at 38 k-points) on 4 vCPUs (Intel Xeon).", "HSE06 single point with band energies (9 atoms, 16 k-points, bands at 3 k-points): 17 s on 16 vCPUs (AMD EPYC).", "r²SCAN+SOC single point with band energies (9 atoms, 45 k-points, with a search for the band edges over many further k-points): 6 s on 16 vCPUs (AMD EPYC).", "r²SCAN+SOC single point with independent-particle optics (9 atoms, 75 k-points, 4,800-point k-mesh for the optics, 124 empty bands): 18 min on 16 vCPUs (AMD EPYC).", "r²SCAN single point with independent-particle optics (9 atoms, 75 k-points, 4,800-point k-mesh for the optics, 98 bands): 42 s on 16 vCPUs (AMD EPYC).", "r²SCAN single point with independent-particle optics (9 atoms, 75 k-points, 98 bands, k·p interpolation between the k-points): 52 s on 4 vCPUs (Intel Xeon).", "Together these used 5.2 vCPU-hours."]}}